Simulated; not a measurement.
{"formula": "Ba2InSbSe5", "space_group": "Cmc2_1", "property": "effective masses", "method": {"name": "r²SCAN+rVV10 without spin–orbit coupling or phonons, as the bare bands' conductivity masses, averaged over each edge's carriers at 300 K", "program": "The DFT code and BoltzTraP2 26.3.1", "known_error": "In our tests against HSE06 with spin–orbit coupling, r²SCAN's mean masses were 8% off for the electrons of 12 semiconductors and 13% off for the holes of nine, which were mostly too light."}, "notes": ["A carrier's mass is the harmonic mean over directions.", "The distance to the next band is the least at one k-point, among the states within 0.1 eV of the edge.", "Spin–orbit coupling on its heavy atoms can change the masses markedly.", "Coordinates of k are in the reciprocal axes of the conventional cell.", "The remaining notes are on the crystal's structure and ground state.", "Without spin–orbit coupling, a narrow gap in r²SCAN+rVV10 of a compound of Sb, Te, Hg or Tl can be too wide as well as too narrow."], "structure": {"cell": {"a": 4.304, "b": 19.022, "c": 13.157}, "sites": [["Ba", "4a", 0, 0.1134, 0], ["Ba", "4a", 0, 0.1297, 0.3788], ["In", "4a", 0, 0.4393, 0.2418], ["Sb", "4a", 0, 0.218, 0.6658], ["Se", "4a", 0, 0.0439, 0.6306], ["Se", "4a", 0, 0.2836, 0.0252], ["Se", "4a", 0, 0.3104, 0.3213], ["Se", "4a", 0, 0.3545, 0.687], ["Se", "4a", 0, 0.4963, 0.9121]], "relaxed_in": "r²SCAN+rVV10", "starting_structure": "a measured one from the Crystallography Open Database"}, "values": {"electron_mass_mₑ": 0.25, "electron_masses_by_direction_mₑ": {"along a": 0.16, "along c": 0.28, "along b": 0.52}, "electron_density_of_states_mass_mₑ": 0.27, "effective_density_of_conduction_states_at_300_K_per_cm3": 3.5e+18, "conduction_bottom_at": "Γ", "distance_to_the_next_conduction_band_eV": 0.18, "hole_mass_mₑ": 0.68, "hole_masses_by_direction_mₑ": {"along a": 0.43, "along c": 0.59, "along b": 2.5}, "hole_density_of_states_mass_mₑ": 1.2, "effective_density_of_valence_states_at_300_K_per_cm3": 3.4e+19, "valence_top_at": "near k = (0.27, 0.95, 0.01)", "distance_to_the_next_valence_band_eV": 0.39}, "ground_state": {"method": "r²SCAN+rVV10", "program": "dft", "energy_above_hull_meV_per_atom": 0, "magnetic_order": "none"}, "run_times": {"this_property": ["r²SCAN+rVV10 single point with band energies, 6 runs (18 atoms, 20 k-points): from 22 s (bands at 28 k-points) to 2.0 min (bands at 320 k-points) on 16 vCPUs (AMD EPYC), summing to 7.8 min.", "r²SCAN+rVV10 single point with band energies (18 atoms, 20 k-points, bands at 1 k-point): 29 s on 4 vCPUs (AMD EPYC).", "BoltzTraP2, band interpolation and Boltzmann transport (18 atoms, 5 bands, 515 irreducible k-points): 10 s on 4 vCPUs (AMD EPYC).", "Together these used 2.1 vCPU-hours."]}}